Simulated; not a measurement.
{"formula": "PtSi3As2", "space_group": "P1", "property": "point defect", "of": {"defect": "O on As's site", "site": ["As", "1a", 0.9402, 0.5613, 0.5942]}, "method": {"name": "HSE06 supercell at one k-point, with the atoms held where r²SCAN left them after a search in PBEsol, and corrected for its size", "program": "VASP 6.6.1, with our DFT code for the band gap and the permittivities, our DFT code for the step to the valence-band top, and pydefect 0.10.1 for the correction", "known_error": "Twenty donors' levels were 0.13 eV from measured ones on average, but the eight deeper than 0.1 eV were 0.3 off and the worst 1.2. Any check of this hybrid's levels against measurement, here or in the notes, used r²SCAN's step from the supercell's highest filled level to the valence-band top. None was repeated with the hybrid's own step, which is used here. That step is calculated in our DFT code, and is taken to be the same in VASP."}, "notes": ["Only the nearest neighbours are listed, so longer bonds may be left out."], "caution": "Some of these results are doubtful; see the notes after them.", "structure": {"cell": {"a": 4.981, "b": 5.672, "c": 8.334, "alpha": 91.86, "beta": 93.25, "gamma": 108.06}, "sites": [["Pt", "1a", 0, 0, 0], ["Pt", "1a", 0.1417, 0.277, 0.428], ["Si", "1a", 0.1945, 0.7468, 0.8361], ["Si", "1a", 0.3239, 0.0518, 0.2341], ["Si", "1a", 0.4845, 0.312, 0.6563], ["Si", "1a", 0.7251, 0.6182, 0.102], ["Si", "1a", 0.8125, 0.2491, 0.1872], ["Si", "1a", 0.8188, 0.9044, 0.5021], ["As", "1a", 0.3373, 0.4081, 0.9124], ["As", "1a", 0.4394, 0.6853, 0.3144], ["As", "1a", 0.6402, 0.9866, 0.7515], ["As", "1a", 0.9402, 0.5613, 0.5942]], "relaxed_in": "r²SCAN", "starting_structure": "a calculated one from the Alexandria database"}, "values": {"host_band_gap_eV": 0.76, "stable_charges": [1, 0, -1], "transition_levels": [{"charges": "+1/0", "above_valence_band_eV": 0.29, "below_conduction_band_eV": 0.47}, {"charges": "0/-1", "above_valence_band_eV": 0.69, "below_conduction_band_eV": 0.07}]}, "ground_state": {"method": "r²SCAN", "program": "our DFT code", "energy_above_hull_meV_per_atom": 0, "magnetic_order": "none"}, "notes_on_the_results": {"notes": ["Charges from +1 to −1 were calculated, in a supercell of 48 atoms whose images lie 10.0 Å apart. There, at one mean-value k-point, away from Γ, VASP relaxed 13 defect structures with PBEsol, and then, with r²SCAN, the best at each charge that the defect held. A relaxation stops, often at its first step in the second functional, once it is predicted to gain under 4 meV more in the first or 8 meV in the second, and that gain is counted. One that runs out of steps may have up to 50 meV left. The size correction (after Kumagai and Oba) uses a static permittivity of 19 to 22 by axis. Of three sites it is on the one that is lowest at a charge of +1, by 0.18 and 0.34 eV in PBEsol. Its other charges were started only there, and on another site its levels may differ. Of the four sites that As has, only three were calculated.", "VASP then ran HSE06 on three of the defect's structures and on the perfect cell, with the atoms held. Those are the states that were stable in r²SCAN or might become so, and the hybrid hasn't tested any other charge. The valence-band top is the perfect cell's highest level, moved by HSE06's own step from its k-point to the true top, and the gap of 0.8 eV is HSE06's by our DFT code. These values leave out spin–orbit coupling, which hardly changes the ground state's gap. The step from the perfect cell's highest filled level to the valence-band top is 0.46 eV, by two HSE06 runs in our DFT code on r²SCAN's structures: the perfect supercell at its one k-point, and the crystal's own cell on a k-mesh. Having only one k-point shifts that level, usually downwards through the exact exchange, and counting the step from it cancels that error.", "As the Fermi level rises through the gap, the defect's charge goes from +1 to 0, then −1. (+1/0) lies 0.29 eV above the valence-band top and 0.47 eV below the conduction-band bottom. (0/−1) lies 0.69 eV above the valence-band top and 0.07 eV below the conduction-band bottom.", "Counting from the valence-band top, the study from r²SCAN's energies, in the same gap, has (+1/0) at 0.25 eV; (0/−1) at 0.72 eV.", "At a charge of +1, it has 3 Si at 1.88 to 1.92 Å, where As had 3 Si at 2.36 Å and 1 Pt at 2.56 Å (of which 1 Pt is now 3.35 Å away), and lies 0.6 Å off the site. At a charge of 0, with one unpaired electron and 40% of the atoms' spin on one Si, it has 2 Si at 1.69 Å, where As had 3 Si at 2.36 Å and 1 Pt at 2.56 Å (of which 1 Pt is now 3.28 Å away and 1 Si is now 3.01 Å away), and lies 0.9 Å off the site. At a charge of −1, it has 2 Si at 1.68 Å, where As had 3 Si at 2.36 Å and 1 Pt at 2.56 Å (of which 1 Pt is now 3.31 Å away and 1 Si is now 2.97 Å away), and lies 1.0 Å off the site.", "The level (0/−1) lies so near the conduction-band bottom that the charge −1 may not be stable.", "The remaining notes are on the crystal's structure and ground state.", "At its size, the gap in r²SCAN is typically 20 to 40% too narrow, by our tests, and can be under half the real one."]}, "run_times": {"this_property": ["Our DFT code, r²SCAN single point (12 atoms, 48 k-points): 9 s on 4 vCPUs (AMD EPYC).", "Our DFT code, HSE06 single point with band energies (12 atoms, 80 k-points, bands at 9 k-points): 7.0 min on 16 vCPUs (Intel Xeon).", "Our DFT code, r²SCAN single point with band energies (12 atoms, 90 k-points, bands at 4 k-points): 41 s on 4 vCPUs (Intel Xeon).", "Our DFT code, r²SCAN DFPT Γ-point phonons, permittivity and Born charges with their ground state (12 atoms, 120 k-points, further k-points of its own for the field's response): 4.0 min on 16 vCPUs (AMD EPYC).", "pydefect, finite-size charge corrections, 14 runs: 1 to 4 s each on 4 vCPUs (AMD EPYC), summing to 31 s.", "Our DFT code, HSE06 single point of the perfect supercell for the step to the valence-band top (48 atoms, 1 k-point): 29 s on 16 vCPUs (Intel Xeon).", "Our DFT code, HSE06 single point with band edges for the step to the valence-band top (12 atoms, 90 k-points): 23 s on 16 vCPUs (Intel Xeon).", "Its runs, timed or not, include those on the perfect crystal, and the semilocal search for the defect's structures."]}}